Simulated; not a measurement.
{"material": "amorphous Al₂₆Ti₈Te₆₆ oxide", "family": "optical oxide films and glasses", "design": {"base": "Te", "second": "Ti", "second_percent": 8, "third": "Al", "third_percent": 26, "fourth": null, "fourth_percent": 0}, "nominal_atomic_percent": {"Al": 9.06, "O": 65.16, "Te": 23.0, "Ti": 2.79}, "method": "One cell of this glass, which learned potentials quenched from the melt and DFT then relaxed. One cell's values scatter about the glass's. Springs kept the hot anions from pairing. So fast a quench leaves more disorder than a real glass has, and the composition may really crystallise or unmix. VASP then calculated the cells in r²SCAN+rVV10 at one k-point, without spin. A cell counts as relaxed if no force is over 0.15 eV/Å. A learned potential proposes how the ions follow a strain or a field, and directions in which it slides are pinned. That can leave one cell's modulus a fifth too high. The moduli are Voigt's averages, an upper bound. Neighbours are counted within 1.32 times the cation's usual distance to its three nearest anions, and their means are over the cations. The mean bond length averages each kind of bond's median. The formation energy is from the elements' crystals and molecules, whose runs had their own cutoff and k-meshes, with no correction. The electrons' responses are plain r²SCAN's. The spectrum is of independent electrons on a finer mesh, with the empty bands raised by HSE06's shift. Tauc's line is fitted where α is 30,000 to 200,000 per cm, and no gap is given where it ends well below the cells' lowest transitions. The index is at 633 nm, from ε∞ in a finite field, with that spectrum's dispersion.", "check_against_measurements": {"summary": "Against measurements on dense films and bulk glasses of oxides and oxynitrides, this method's mean error, and its root-mean-square error in a change, were: density 1% low and 5% (45 cases); Young's modulus 18% low and 21% (29 cases); index 1% high and 3% (34 cases); dielectric constant κ 3% low and 37% (76 cases); Tauc gap 13% low and 23% (31 cases, and 1 with no value). Over amorphous materials of all sorts, they were 1% high and 2% for 50 bond lengths, and 1% high and 13% for 53 coordination numbers. No formation energy or thermal conductivity was compared.", "properties": {"density": {"bar": "met", "least_change_taken_as_resolved": "12%"}, "Young's modulus": {"bar": "missed, with an error in a change of 21% (23% among films), against a bar of 11% and 64% for predicting no change", "least_change_taken_as_resolved": "26%"}, "refractive index": {"bar": "missed, with an error in a change of 4.1% among films, against a bar of 3.5% and 19% for predicting no change", "least_change_taken_as_resolved": "7%"}, "dielectric constant κ": {"bar": "missed, with an error in a change of 37% (45% among films), against a bar of 15% and 90% for predicting no change", "least_change_taken_as_resolved": "57%"}, "Tauc gap": {"bar": "missed, with an error in a change of 23%, against a bar of 9% and 39% for predicting no change", "least_change_taken_as_resolved": "26%"}, "mean bond length": {"bar": "missed, with an error in a change of 2.7% among films, against a bar of 2% and 22% for predicting no change", "least_change_taken_as_resolved": "4%"}, "mean coordination number": {"bar": "missed, with an error in a change of 13% (15% among films), against a bar of 10% and 69% for predicting no change", "least_change_taken_as_resolved": "17%"}}}, "atoms_in_the_cell": {"Al": 10, "O": 67, "Te": 23, "Ti": 3}, "density_g_per_cm3": 4.791, "youngs_modulus_gpa": 51.978, "mean_coordination": 4.111, "mean_bond_length_angstrom": 1.896, "formation_energy_ev_per_atom": -1.799, "bulk_modulus_gpa": 31.92, "shear_modulus_gpa": 21.154, "failures": [], "structure_from_the_learned_potential": {"cubic_cell_side_angstrom": 11.322, "positions_angstrom": {"Al": [[5.93, 5.503, 9.976], [2.515, 2.454, 9.45], [9.963, 3.182, 1.547], [3.971, 7.352, 9.749], [9.221, 0.38, 5.508], [10.92, 9.53, 7.751], [9.247, 8.624, 5.373], [2.558, 7.757, 7.188], [2.8, 3.128, 1.39], [2.576, 5.16, 10.895]], "O": [[8.258, 10.146, 5.737], [6.009, 10.059, 10.565], [2.555, 3.444, 7.963], [3.16, 8.58, 5.662], [5.446, 7.955, 3.969], [4.054, 5.535, 9.825], [1.4, 8.327, 3.796], [6.517, 5.737, 8.248], [1.822, 1.588, 5.681], [0.559, 4.098, 5.075], [3.555, 6.302, 2.981], [10.524, 2.994, 11.225], [6.271, 3.204, 3.717], [3.587, 11.128, 4.662], [0.018, 9.784, 9.442], [10.188, 7.034, 4.821], [8.824, 9.242, 9.441], [5.33, 10.765, 1.825], [5.718, 9.392, 6.234], [9.91, 5.523, 8.795], [4.784, 8.235, 1.358], [10.272, 9.615, 4.255], [2.801, 10.116, 1.136], [1.09, 8.901, 6.962], [2.805, 10.753, 7.336], [8.105, 8.604, 0.42], [8.233, 1.401, 6.648], [1.879, 4.752, 1.245], [2.121, 7.575, 8.937], [3.552, 3.888, 5.401], [5.715, 7.31, 10.294], [10.696, 4.469, 2.474], [4.57, 1.597, 6.586], [8.521, 6.203, 6.789], [0.907, 1.783, 9.288], [2.913, 3.32, 10.924], [4.32, 7.619, 7.906], [5.993, 5.535, 1.732], [7.809, 5.372, 3.733], [9.746, 4.137, 6.416], [0.185, 9.974, 1.864], [7.003, 4.095, 6.073], [10.497, 1.585, 5.063], [10.218, 11.017, 7.064], [3.366, 1.389, 1.593], [1.126, 4.989, 9.835], [7.448, 1.116, 1.414], [7.776, 8.071, 4.552], [3.708, 1.156, 9.27], [5.905, 3.716, 9.714], [5.408, 1.865, 0.168], [8.309, 3.812, 1.558], [7.497, 5.468, 10.95], [3.585, 9.125, 10.193], [1.702, 2.898, 2.874], [6.973, 8.481, 8.26], [9.618, 0.021, 11.149], [9.918, 8.244, 7.015], [9.515, 1.642, 9.069], [4.222, 3.746, 2.326], [2.388, 6.03, 6.719], [11.189, 7.296, 10.636], [0.975, 0.802, 0.384], [6.731, 1.276, 9.038], [2.674, 6.987, 11.277], [8.27, 0.677, 3.962], [10.118, 1.59, 2.221]], "Te": [[8.075, 4.528, 7.654], [5.136, 4.977, 3.395], [9.877, 9.42, 10.972], [0.113, 2.682, 6.241], [11.081, 8.455, 2.989], [8.448, 0.349, 8.2], [10.758, 5.431, 10.459], [1.121, 4.689, 3.152], [6.987, 2.443, 10.518], [2.067, 10.124, 5.595], [3.659, 4.696, 7.145], [7.899, 5.687, 1.5], [5.411, 1.299, 2.01], [6.055, 7.502, 7.022], [4.476, 0.168, 7.922], [8.876, 0.192, 2.232], [6.633, 9.575, 4.583], [7.975, 3.636, 4.435], [1.695, 0.097, 1.934], [3.809, 8.163, 3.062], [10.464, 6.303, 6.57], [1.624, 8.478, 10.563], [3.531, 1.822, 4.929]], "Ti": [[7.047, 8.652, 10.205], [4.582, 9.734, 0.412], [10.93, 1.421, 10.418]]}}, "structure_relaxed_by_dft": {"cubic_cell_side_angstrom": 11.528, "positions_angstrom": {"Al": [[5.96, 5.483, 10.158], [2.549, 2.615, 9.64], [10.169, 3.307, 1.543], [4.187, 7.434, 9.772], [9.428, 0.45, 5.605], [11.124, 9.762, 7.735], [9.431, 8.808, 5.388], [2.646, 7.868, 7.32], [2.936, 3.162, 1.443], [2.531, 5.25, 11.208]], "O": [[8.467, 10.384, 5.76], [5.998, 10.034, 10.941], [2.565, 3.631, 8.15], [3.244, 8.84, 5.905], [5.517, 8.165, 4.154], [4.053, 5.707, 10.274], [1.429, 8.774, 4.033], [6.579, 5.722, 8.402], [1.801, 1.692, 5.832], [0.547, 4.161, 5.131], [3.7, 6.37, 3.125], [10.704, 3.154, 11.409], [6.502, 3.256, 3.735], [3.497, 11.374, 4.816], [11.154, 10.199, 9.444], [10.292, 7.127, 4.973], [8.525, 10.1, 10.072], [5.31, 10.918, 1.917], [5.979, 9.512, 6.507], [10.131, 5.242, 8.968], [4.861, 8.284, 1.49], [10.369, 9.715, 4.138], [2.805, 10.371, 0.946], [1.167, 9.028, 7.281], [2.834, 11.041, 7.525], [8.264, 8.007, 0.099], [8.493, 1.505, 6.778], [2.036, 4.766, 1.371], [2.371, 7.518, 9.092], [3.513, 3.917, 5.507], [5.861, 7.306, 10.377], [11.028, 4.506, 2.48], [4.543, 1.663, 6.652], [8.662, 6.402, 7.164], [0.951, 1.913, 9.498], [2.963, 3.399, 11.16], [4.523, 7.699, 8.002], [6.114, 5.598, 1.755], [7.877, 5.517, 3.743], [9.855, 4.401, 6.45], [0.264, 10.099, 1.786], [7.189, 4.281, 6.109], [10.696, 1.681, 5.121], [10.502, 11.241, 6.988], [3.466, 1.408, 1.648], [1.105, 5.041, 10.13], [7.582, 1.013, 1.447], [7.878, 8.239, 4.746], [3.754, 1.327, 9.355], [5.838, 3.676, 9.859], [5.527, 1.705, 0.113], [8.518, 3.913, 1.612], [7.472, 5.242, 11.144], [3.636, 8.934, 10.573], [1.87, 2.962, 3.011], [7.293, 8.475, 8.501], [10.141, 0.122, 11.507], [10.083, 8.49, 7.059], [9.725, 1.589, 9.28], [4.411, 3.746, 2.323], [2.493, 6.164, 6.757], [11.337, 7.5, 10.105], [1.09, 1.036, 0.429], [6.933, 1.29, 9.175], [2.06, 7.034, 0.219], [8.496, 0.758, 4.044], [10.255, 1.721, 2.244]], "Te": [[8.222, 4.599, 7.741], [5.328, 4.964, 3.401], [10.107, 9.831, 10.988], [0.118, 2.759, 6.286], [11.447, 8.674, 2.994], [8.634, 0.414, 8.314], [10.944, 5.661, 10.57], [1.209, 4.734, 3.213], [7.007, 2.486, 10.661], [2.092, 10.317, 5.801], [3.676, 4.768, 7.197], [7.998, 5.75, 1.374], [5.544, 1.231, 1.985], [6.322, 7.572, 7.229], [4.483, 0.301, 8.028], [9.085, 0.285, 2.33], [6.763, 9.749, 4.809], [8.164, 3.828, 4.47], [1.807, 0.132, 1.862], [3.932, 8.219, 3.179], [10.562, 6.461, 6.71], [1.637, 8.441, 10.609], [3.482, 1.869, 5.005]], "Ti": [[7.172, 8.672, 10.437], [4.618, 9.782, 0.503], [11.171, 1.587, 10.631]]}}, "run_times": ["melt and quench on the learned potential PET-MAD-S 1.6 (with VASP's single points, to correct its pressure), 6 runs (98 to 103 atoms): 7,157 to 8,438 s each on 4 vCPUs (AMD EPYC).", "r²SCAN+rVV10 relaxation in VASP, 6 runs (98 to 103 atoms): 414 to 3,698 s each on 16 vCPUs (AMD EPYC, Intel Xeon).", "r²SCAN response to a field in VASP, 4 runs (98 to 103 atoms): 1,820 to 2,872 s each on 16 vCPUs (AMD EPYC).", "r²SCAN+rVV10 force constants in VASP, 4 runs (98 to 103 atoms): 587 to 935 s each on 16 vCPUs (AMD EPYC, Intel Xeon).", "r²SCAN+rVV10 elastic constants in VASP, 6 runs (98 to 103 atoms): 747 to 2,038 s each on 16 vCPUs (AMD EPYC, Intel Xeon).", "HSE06 levels in VASP, 4 runs (98 to 103 atoms): 195 to 260 s each on 16 vCPUs (AMD EPYC).", "r²SCAN optical spectrum in VASP, 4 runs (98 to 103 atoms): 714 to 914 s each on 16 vCPUs (AMD EPYC, Intel Xeon)."]}